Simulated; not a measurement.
{"formula": "Ni3IrTe8", "space_group": "C2/m", "property": "Bader charges", "method": {"name": "r²SCAN+rVV10, with Bader's analysis of the density", "program": "our DFT code", "known_error": "In our tests on over 100 crystals, our DFT code's and VASP's mean charges of an element differed by 0.01 e in the median, and by about 0.3 e at most, in perchlorates, where our DFT code's match a calculation with all the electrons."}, "notes": ["Sites are numbered by element in the order of the structure's list, and are given only where an element's atoms differ by 0.05 e or more.", "A Bader charge is not an oxidation state: in a salt it's usually smaller, and in an alloy it also counts how the atoms share the space.", "Our own script averages the atoms' charges, and gives any maximum of the density on a bond between two like atoms of a non-metal or metalloid to those atoms.", "Electrons between the atoms, as in an electride, count as an atom's unless the density has a maximum there.", "The values leave out spin–orbit coupling."], "values": {"mean_charges_e": {"Ni": 0.07, "Ir": -0.42, "Te": 0.02}, "charges_of_unlike_sites_e": {"Te1": -0.03, "Te2": 0.05, "Te3": 0.04}, "mean_basin_volumes_Å3": {"Ni": 12.7, "Ir": 19.9, "Te": 27.6}}, "structure": {"cell": {"a": 10.622, "b": 7.783, "c": 8.548, "beta": 127.95}, "sites": [["Ni", "2a", 0, 0, 0], ["Ni", "4f", 0.25, 0.25, 0.5], ["Ir", "2b", 0, 0.5, 0], ["Te", "4i", 0.0487, 0, 0.3346], ["Te", "4i", 0.4499, 0, 0.6584], ["Te", "8j", 0.2084, 0.246, 0.1655]], "relaxed_in": "r²SCAN+rVV10", "starting_structure": "a calculated one from the Alexandria database"}, "ground_state": {"method": "r²SCAN+rVV10", "program": "our DFT code", "energy_above_hull_meV_per_atom": 5, "magnetic_order": "none"}, "run_times": {"this_property": ["Our DFT code, r²SCAN+rVV10 single point with Bader charges (12 atoms, 336 k-points): 30 s on 16 vCPUs (AMD EPYC)."]}}